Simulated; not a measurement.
{"formula": "CaLaAuSe3", "space_group": "Cmcm", "property": "band gap", "method": {"name": "HSE06, without phonons or spin–orbit coupling, but for the values that name the coupling", "program": "dft", "known_error": "In our tests on 150 semiconductors to which it gave 1 to 4 eV, HSE06 missed the measured gap by 0.3 eV on average, and was up to about 1 eV too narrow in ionic ones."}, "notes": ["The change that spin–orbit coupling makes to the gap is from HSE06 made self-consistent with it.", "In our tests on 16 gaps under 4 eV, HSE06 with the coupling was 0.2 eV narrower than measured on average, and it can be 1 eV narrower in an ionic crystal."], "structure": {"cell": {"a": 4.12, "b": 13.526, "c": 11.038}, "sites": [["Ca", "4c", 0, 0.2387, 0.25], ["La", "4a", 0, 0, 0], ["Au", "4c", 0, 0.5275, 0.25], ["Se", "4c", 0, 0.9007, 0.25], ["Se", "8f", 0, 0.3481, 0.5716]], "relaxed_in": "r²SCAN+rVV10", "starting_structure": "a calculated one from the Alexandria database"}, "values": {"band_gap_eV": 1.91, "gap_type": "direct", "valence_top_at": "Γ", "conduction_bottom_at": "Γ", "least_direct_gap_eV": 1.91, "band_gap_with_spin_orbit_eV": 1.85, "least_direct_gap_with_spin_orbit_eV": 1.85}, "ground_state": {"method": "r²SCAN+rVV10", "program": "dft", "energy_above_hull_meV_per_atom": 129, "band_gap_eV": 1.51, "band_gap_with_spin_orbit_eV": 1.47, "magnetic_order": "none"}, "run_times": {"this_property": ["HSE06 single point with band energies (12 atoms, 48 k-points, bands at 1 k-point): 31 s on 16 vCPUs (AMD EPYC).", "HSE06 single point (12 atoms, 12 k-points): 11 s on 16 vCPUs (AMD EPYC).", "HSE06+SOC single point (12 atoms, 12 k-points): 60 s on 16 vCPUs (AMD EPYC).", "Together these used 27 vCPU-minutes."]}}